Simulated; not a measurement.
{"formula": "La6CoGa2", "space_group": "P-62m", "property": "plasma frequency and Fermi velocity", "method": {"name": "r²SCAN", "program": "The DFT code and BoltzTraP2 26.3.1", "known_error": "In our tests on 28 metals, its plasma frequencies missed the measured ones by 13% in the median and were mostly too high, most of all in the magnets Fe and FeSn, at 1.7 and 2.6 times the measured."}, "notes": ["BoltzTraP2 interpolated the bands from 90 irreducible k-points. The sums over the Fermi surface are at 300 K, without spin–orbit coupling. The plasma frequency is Drude's, unscreened. All electrons are taken to have one mean free path λ, which isn't calculated. Correlations that make electrons heavier are left out.", "The remaining notes are on the crystal's structure and ground state.", "r²SCAN puts the magnetic metals Cr, Fe and Co too low in energy beside many of their compounds, so one that has been made can seem unstable, most of all where that element is among its competing phases."], "structure": {"cell": {"a": 8.661, "c": 3.944}, "sites": [["La", "3f", 0.4129, 0, 0], ["La", "3g", 0.7695, 0, 0.5], ["Co", "1a", 0, 0, 0], ["Ga", "2d", "1/3", "2/3", 0.5]], "relaxed_in": "r²SCAN", "starting_structure": "a calculated one from the Alexandria database"}, "values": {"plasma_frequency_eV": 2.35, "rms_fermi_velocity_1e5_m_per_s": 2.18, "resistivity_times_mean_free_path_1e-16_ohm_m2": 21.9, "lowest_plasma_frequency_eV": 1.93, "highest_plasma_frequency_eV": 3.01, "resistivity_times_mean_free_path_along_best_axis_1e-16_ohm_m2": 14.1, "resistivity_times_mean_free_path_along_worst_axis_1e-16_ohm_m2": 30.4}, "ground_state": {"method": "r²SCAN", "program": "dft", "energy_above_hull_meV_per_atom": 67, "magnetic_order": "none"}, "notes_on_the_results": {"notes": ["The plasma frequency is 1.93 eV in the ab plane and 3.01 along c, with a root mean square of 2.35. On their own k-mesh, these sums have 1.26 states per eV and atom at the Fermi level.", "The resistivity times λ is 30.4 × 10⁻¹⁶ Ω m² in the ab plane and 14.1 along c, with a harmonic mean of 21.9."]}, "run_times": {"this_property": ["r²SCAN single point with band energies (9 atoms, 250 k-points, bands at 42 k-points): 38 s on 4 vCPUs (AMD EPYC).", "r²SCAN single point with band energies, 2 runs (9 atoms, 250 k-points): 16 s (bands at 90 k-points) and 29 s (bands at 320 k-points) on 16 vCPUs (AMD EPYC).", "BoltzTraP2, band interpolation and Boltzmann transport, 2 runs (9 atoms, 8 bands): 3 s (42 irreducible k-points) and 3 s (90 irreducible k-points) on 4 vCPUs (AMD EPYC).", "Together these used 15 vCPU-minutes."]}}